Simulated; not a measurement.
{"formula": "Cs3Cd2InBr8", "space_group": "P-3m1", "property": "spin–orbit splittings at the band edges", "method": {"name": "r²SCAN with spin–orbit coupling", "program": "dft", "known_error": "In our tests on 11 semiconductors with no atom heavier than tellurium, r²SCAN's split-off energies were typically 5% under the measured ones (in Carrier and Wei, arXiv:cond-mat/0403409), while its gaps are usually too narrow, and its spin splittings have had only one test against measurement (Sakano et al., arXiv:1205.3005)."}, "notes": ["The bands, and so the gap, were made self-consistent with spin–orbit coupling, with no atom moved.", "The crystal has an inversion, which with time reversal keeps every level twofold, so no band's spins are split.", "The remaining notes are on the crystal's structure and ground state.", "The gap of a halide in r²SCAN+rVV10 is typically 25 to 35% too narrow, by our tests."], "structure": {"cell": {"a": 7.9, "c": 10.324}, "sites": [["Cs", "1a", 0, 0, 0], ["Cs", "2d", "1/3", "2/3", 0.4001], ["Cd", "2d", "1/3", "2/3", 0.8229], ["In", "1b", 0, 0, 0.5], ["Br", "2d", "1/3", "2/3", 0.0674], ["Br", "6i", 0.1655, 0.8345, 0.7007]], "relaxed_in": "r²SCAN+rVV10", "starting_structure": "a calculated one from the Alexandria database"}, "values": {"r²SCAN_gap_without_the_coupling_eV": 2.32, "r²SCAN_gap_with_the_coupling_eV": 2.31, "valence_top_at": "K", "conduction_bottom_at": "A", "valence_spin_splitting_meV": 0, "valence_spin_splitting_coefficient_α_eV_Å": 0, "conduction_spin_splitting_meV": 0, "conduction_spin_splitting_coefficient_α_eV_Å": 0}, "ground_state": {"method": "r²SCAN+rVV10", "program": "dft", "energy_above_hull_meV_per_atom": 79, "magnetic_order": "none"}, "notes_on_the_results": {"notes": ["Without the coupling, neither edge is a threefold level that lies clear of the other bands, so no split-off energy is given."]}, "run_times": {"this_property": ["r²SCAN single point, 2 runs (14 atoms): 13 s (18 k-points) and 45 s (100 k-points) on 4 vCPUs (Intel Xeon).", "r²SCAN single point with band energies (14 atoms, 18 k-points, bands at 30 k-points): 9 s on 16 vCPUs (Intel Xeon).", "r²SCAN single point with band energies (14 atoms, 18 k-points, bands at 26 k-points): 36 s on 4 vCPUs (Intel Xeon).", "r²SCAN+SOC single point with band energies (14 atoms, 18 k-points, with a search for the band edges over many further k-points): 21 s on 16 vCPUs (Intel Xeon).", "Together these used 14 vCPU-minutes."]}}